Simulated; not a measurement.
{"formula": "FeTe", "space_group": "Cmme", "property": "relaxed structure and ground state", "method": {"name": "LAK", "program": "VASP 6.6.1", "in_general": "The crystal is relaxed with density functional theory in VASP, a plane-wave PAW code, using LAK, a meta-GGA functional, with spin. DFT starts from a learned potential's guess (PET-MAD or PET-OMat) where that lies near the starting structure, and from the starting structure too where the guess goes far. A few collinear magnetic orders are tried wherever a moment survives, and the relaxation keeps the starting symmetry unless such an order lowers it. All this is at 0 K, for perfectly ordered crystals, without zero-point energy, spin–orbit coupling, a Hubbard U or long-range dispersion forces. VASP gives the energies, forces and stresses, and our own optimiser moves the atoms and the cell, with the stress corrected for the finite cutoff.", "caveats": ["Spin–orbit coupling, which is left out, may narrow this gap. In our tests on 257 tellurides, pooled over methods from PBE and r²SCAN to hybrids and G₀W₀, it took 0.2 eV off the gap in the median, and up to 0.6.", "Real crystals have extra Fe between the layers, as in Fe₁.₀₅Te. It is left out here."]}, "structure": {"cell": {"a": 5.679, "b": 6.165, "c": 6.566}, "sites": [["Fe", "4a", 0.25, 0, 0], ["Te", "4g", 0, 0.25, 0.2529]], "relaxed_in": "LAK", "starting_structure": "a calculated one from the Materials Project", "before_relaxation": {"space_group": "P4/nmm", "origin_choice": 2, "cell": {"a": 3.656, "c": 6.515}, "sites": [["Fe", "2a", 0.75, 0.25, 0], ["Te", "2c", 0.25, 0.25, 0.2797]]}}, "values": {"volume_Å3_per_atom": 28.73, "density_g_per_cm3": 5.3, "formation_energy_eV_per_atom": -0.115, "band_gap_eV": 0.78, "least_direct_gap_eV": 0.78, "magnetic_order": "antiferromagnetic", "net_spin_moment_μB_per_formula_unit": 0.0, "largest_atomic_spin_moment_μB": 3.26}, "notes_on_the_results": {"notes": ["Relaxed FeTe: space group Cmme, 4 atoms in the primitive cell, 28.73 Å³ per atom, 5.30 g/cm³", "The crystal began in space group P4/nmm with 4 atoms in the primitive cell, and lost some of that symmetry.", "Neighbours: Fe has 4 Te at 2.67 Å and 4 Fe (2 at 2.84 and 2 at 3.08 Å) [FeTe₄ tetrahedron, angles 103 to 116°]. Te has 4 Fe at 2.67 Å.", "The strongest bonds, judged by their lengths, form layers, and the shortest contact between those is Te–Te at 4.31 Å.", "Formation energy: −0.115 eV per atom, from ferromagnetic bcc Fe (space group Im-3m) and trigonal Te (space group P3_121).", "Magnetism: antiferromagnetic, with no net moment. Spins are parallel out to 2.84 Å, and opposed in all of the Fe–Fe pairs at 3.08 Å and in all at 4.19 Å. The moments within atomic spheres, whose radii are about 0.4 of each atom's shortest bond and so grow with it, are Fe ±3.26 μB.", "This is the lowest state found from 25 collinear starts. On one structure from earlier in the search, far from the final one, rougher runs with fewer k-points give the states these energies in meV per Fe, by the share of Fe–Fe pairs that are opposed: this order (half at 2.96 Å, all at 4.19 Å, all at 6.58 Å and half at 6.62 Å), −284; half at 2.96 Å, all at 4.19 Å, none at 6.58 Å and half at 6.62 Å, −283; half at 2.96 Å, half at 4.19 Å, all at 6.58 Å and half at 6.62 Å, −153; all at 2.96 Å, none at 4.19 Å, none at 6.58 Å and all at 6.62 Å, −30; parallel, 0. With each relaxed and with the full k-points, this state lies 278 meV per Fe below parallel spins. The list leaves out further states, from −18.2 up. In the list, the state at 0 is a metal.", "Band gap (LAK): 0.78 eV, direct. That is in the zone of the magnetic cell, which is twice as large as the crystal's primitive cell and folds its bands. Spin–orbit coupling, which is left out, may narrow this gap. In our tests on 257 tellurides, pooled over methods from PBE and r²SCAN to hybrids and G₀W₀, it took 0.2 eV off the gap in the median, and up to 0.6."]}, "run_times": {"this_calculation": ["VASP, LAK single point, 28 runs (light settings): from 51 s (4 atoms, 75 k-points, spin-polarised) to 1.7 h (8 atoms, 147 k-points, spin-polarised) on 4 vCPUs, summing to 5.7 h.", "VASP, LAK single point, 5 runs (spin-polarised, light settings): from 5.4 min (8 atoms, 144 k-points) to 13 min (16 atoms, 90 k-points) on 16 vCPUs (AMD EPYC), summing to 47 min.", "The learned potential PET-OMat, finite-difference Hessian to precondition DFT's relaxation, 19 runs: from 7 s to 18 s (both of those: 8 atoms) on 4 vCPUs, summing to 3.9 min.", "VASP, LAK relaxation, 19 runs (spin-polarised): from 8.9 min (4 atoms, 216 k-points, 8 steps) to 2.5 h (16 atoms, 54 k-points, 13 steps) on 16 vCPUs, summing to 15 h.", "VASP, LAK single point with band energies (8 atoms, 96 k-points, bands at 127 k-points, spin-polarised): 17 min on 16 vCPUs (AMD EPYC).", "Together these used 283 vCPU-hours."]}}